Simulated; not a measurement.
{"material": "amorphous Ga₀.₈Nb₀.₂O₁.₇ on 4H-SiC", "family": "amorphous insulators on GaN and silicon carbide", "design": {"channel": "4H-SiC", "host": "Ga", "guest": "Nb", "share": 0.2, "nitrogen": 0}, "what": "one periodic stack of amorphous Ga₀.₈Nb₀.₂O₁.₇ and 4H-SiC(0001), with two interfaces", "formula": "Ga32Nb8C120H24O80Si120", "method": "Quenched from the melt with the learned potential PET-MAD, and partly relaxed in r²SCAN with the channel's inner planes held. The barriers use this stack's line-up, HSE06 edges for the channel, and dielectric-dependent PBE0 edges for the vibrating glass. The channel is two mirrored halves, whose backs are capped with hydrogen and face each other across a gap.", "check_against_measurements": {"summary": "Barriers for holes were compared with 18 photoemission values from three groups, mostly of simple oxides on GaN. A change of insulator within one group's values was 0.63 eV off, against 1.03 eV for predicting no change, but among the metal oxides alone it was hardly better than predicting no change. Barriers for electrons failed the same check (1.6 eV off, no better than no change), and oxynitrides, the interface's own dipole and the other properties are unchecked.", "properties": {"barrier for holes": {"bar": "missed, with an error in a change of 0.63 eV, where 0.5 was allowed and predicting no change gives 1.03", "least_change_taken_as_resolved": "0.65 eV"}}, "failed": {"barrier for electrons": "an error in a change of 1.63 eV, against a bar of 0.50 and 1.60 for predicting no change"}}, "known_limit": "Against 12 measured cases on GaN and SiC, ten of this method's conduction edges were within about 0.8 eV, as often high as low. MgO's was about 3 eV too low, and that of an oxide of Al and Ti 1.5 eV too high. So a change in the barrier for electrons between insulators was no better than predicting none.", "caveats": ["By our own rule, a cell is partly crystallised if its cations' strongest Bragg peak is over half a perfect crystal's. Glassy ones have 0.15 to 0.4 of it, and some lie between.", "The hybrid's gaps of these glasses can miss those of real films by about 2 eV either way. Silica's is 9.9 eV against a measured 8.9 (Afanas'ev and Stesmans, 2000), and MgO's barriers on GaN are 2.3 eV for holes and 0.1 for electrons, against a measured 1.2 and 2.8 (Supardan and colleagues, 2019)."], "quench_ps": 13.8, "partly_crystallised": false, "strongest_bragg_peak_of_the_cations": 0.246, "barriers_ev": {"electrons": 0.072, "holes": 2.198}, "r2scan_gap_at_one_k_point_ev": 2.083, "largest_force_left_ev_angstrom": 0.081, "structure_from_learned_potential": {"lattice_angstrom": [[9.228, 5.328, 0.0], [-9.228, 5.328, 0.0], [0.0, 0.0, 45.419]], "sites_fractional": [["Si", 0.0002, 0.4997, 0.6048], ["Si", 0.1683, 0.836, 0.6033], ["Si", 0.0006, 0.9998, 0.6026], ["Si", 0.158, 0.3288, 0.6045], ["Si", 0.3323, 0.6703, 0.6048], ["Si", 0.333, 0.1735, 0.6029], ["Si", 0.5013, 0.5033, 0.6023], ["Si", 0.6621, 0.8343, 0.6045], ["Si", 0.4992, 0.0047, 0.6023], ["Si", 0.661, 0.3334, 0.6039], ["Si", 0.8359, 0.6724, 0.6033], ["Si", 0.8298, 0.1714, 0.6037], ["C", 0.166, 0.6677, 0.59], ["C", 0.3329, 0.0051, 0.5897], ["C", 0.165, 0.168, 0.5892], ["C", 0.3299, 0.4995, 0.5915], ["C", 0.4988, 0.8359, 0.5896], ["C", 0.4993, 0.337, 0.5887], ["C", 0.6677, 0.671, 0.5898], ["C", 0.831, 0.0016, 0.5912], ["C", 0.6649, 0.1702, 0.589], ["C", 0.8315, 0.5016, 0.5913], ["C", 0.0007, 0.8342, 0.5888], ["C", 0.9975, 0.3336, 0.5892], ["Si", 0.1665, 0.6665, 0.5485], ["Si", 0.3331, 0.0009, 0.548], ["Si", 0.1663, 0.1671, 0.5479], ["Si", 0.332, 0.4997, 0.5487], ["Si", 0.4998, 0.8336, 0.5481], ["Si", 0.5, 0.3338, 0.5476], ["Si", 0.6671, 0.6677, 0.548], ["Si", 0.8326, 0.0003, 0.5486], ["Si", 0.6666, 0.1676, 0.5478], ["Si", 0.8331, 0.5002, 0.5487], ["Si", 0.0001, 0.8331, 0.5477], ["Si", 0.9997, 0.3334, 0.5481], ["C", 0.1667, 0.5, 0.5342], ["C", 0.3333, 0.8333, 0.5342], ["C", 0.1667, 1.0, 0.5342], ["C", 0.3333, 0.3333, 0.5342], ["C", 0.5, 0.6667, 0.5342], ["C", 0.5, 0.1667, 0.5342], ["C", 0.6667, 0.5, 0.5342], ["C", 0.8333, 0.8333, 0.5342], ["C", 0.6667, 1.0, 0.5342], ["C", 0.8333, 0.3333, 0.5342], ["C", 0.0, 0.6667, 0.5342], ["C", 0.0, 0.1667, 0.5342], ["Si", 0.1667, 0.5, 0.4925], ["Si", 0.3333, 0.8333, 0.4925], ["Si", 0.1667, 1.0, 0.4925], ["Si", 0.3333, 0.3333, 0.4925], ["Si", 0.5, 0.6667, 0.4925], ["Si", 0.5, 0.1667, 0.4925], ["Si", 0.6667, 0.5, 0.4925], ["Si", 0.8333, 0.8333, 0.4925], ["Si", 0.6667, 1.0, 0.4925], ["Si", 0.8333, 0.3333, 0.4925], ["Si", 0.0, 0.6667, 0.4925], ["Si", 0.0, 0.1667, 0.4925], ["C", 0.1667, 0.6667, 0.4786], ["C", 0.3333, 0.0, 0.4786], ["C", 0.1667, 0.1667, 0.4786], ["C", 0.3333, 0.5, 0.4786], ["C", 0.5, 0.8333, 0.4786], ["C", 0.5, 0.3333, 0.4786], ["C", 0.6667, 0.6667, 0.4786], ["C", 0.8333, 0.0, 0.4786], ["C", 0.6667, 0.1667, 0.4786], ["C", 0.8333, 0.5, 0.4786], ["C", 0.0, 0.8333, 0.4786], ["C", 0.0, 0.3333, 0.4786], ["Si", 0.1667, 0.6667, 0.437], ["Si", 0.3333, 0.0, 0.437], ["Si", 0.1667, 0.1667, 0.437], ["Si", 0.3333, 0.5, 0.437], ["Si", 0.5, 0.8333, 0.437], ["Si", 0.5, 0.3333, 0.437], ["Si", 0.6667, 0.6667, 0.437], ["Si", 0.8333, 0.0, 0.437], ["Si", 0.6667, 0.1667, 0.437], ["Si", 0.8333, 0.5, 0.437], ["Si", 0.0, 0.8333, 0.437], ["Si", 0.0, 0.3333, 0.437], ["C", 1.0, 0.5, 0.4233], ["C", 0.1667, 0.8333, 0.4233], ["C", 0.0, 0.0, 0.4233], ["C", 0.1667, 0.3333, 0.4233], ["C", 0.3333, 0.6667, 0.4233], ["C", 0.3333, 0.1667, 0.4233], ["C", 0.5, 0.5, 0.4233], ["C", 0.6667, 0.8333, 0.4233], ["C", 0.5, 1.0, 0.4233], ["C", 0.6667, 0.3333, 0.4233], ["C", 0.8333, 0.6667, 0.4233], ["C", 0.8333, 0.1667, 0.4233], ["Si", 1.0, 0.5, 0.3816], ["Si", 0.1667, 0.8333, 0.3816], ["Si", 0.0, 0.0, 0.3816], ["Si", 0.1667, 0.3333, 0.3816], ["Si", 0.3333, 0.6667, 0.3816], ["Si", 0.3333, 0.1667, 0.3816], ["Si", 0.5, 0.5, 0.3816], ["Si", 0.6667, 0.8333, 0.3816], ["Si", 0.5, 1.0, 0.3816], ["Si", 0.6667, 0.3333, 0.3816], ["Si", 0.8333, 0.6667, 0.3816], ["Si", 0.8333, 0.1667, 0.3816], ["C", 0.1667, 0.6667, 0.3677], ["C", 0.3333, 0.0, 0.3677], ["C", 0.1667, 0.1667, 0.3677], ["C", 0.3333, 0.5, 0.3677], ["C", 0.5, 0.8333, 0.3677], ["C", 0.5, 0.3333, 0.3677], ["C", 0.6667, 0.6667, 0.3677], ["C", 0.8333, 0.0, 0.3677], ["C", 0.6667, 0.1667, 0.3677], ["C", 0.8333, 0.5, 0.3677], ["C", 0.0, 0.8333, 0.3677], ["C", 0.0, 0.3333, 0.3677], ["H", 0.1667, 0.6667, 0.3442], ["H", 0.3333, 0.0, 0.3442], ["H", 0.1667, 0.1667, 0.3442], ["H", 0.3333, 0.5, 0.3442], ["H", 0.5, 0.8333, 0.3442], ["H", 0.5, 0.3333, 0.3442], ["H", 0.6667, 0.6667, 0.3442], ["H", 0.8333, 0.0, 0.3442], ["H", 0.6667, 0.1667, 0.3442], ["H", 0.8333, 0.5, 0.3442], ["H", 0.0, 0.8333, 0.3442], ["H", 0.0, 0.3333, 0.3442], ["Si", 0.0012, 0.5044, 0.9999], ["Si", 0.1662, 0.8382, 0.9994], ["Si", 0.999, 0.0012, 0.0004], ["Si", 0.1679, 0.3353, 0.0015], ["Si", 0.3327, 0.6671, 0.0011], ["Si", 0.3335, 0.1693, 1.0], ["Si", 0.5007, 0.5005, 0.0006], ["Si", 0.663, 0.8315, 1.0], ["Si", 0.5024, 0.0027, 0.9992], ["Si", 0.6664, 0.3324, 0.9995], ["Si", 0.8352, 0.6686, 0.0009], ["Si", 0.832, 0.1686, 0.9988], ["C", 0.167, 0.6707, 0.0136], ["C", 0.3338, 0.002, 0.0129], ["C", 0.1655, 0.1668, 0.014], ["C", 0.3343, 0.5018, 0.0149], ["C", 0.4992, 0.8337, 0.0135], ["C", 0.5, 0.3338, 0.0138], ["C", 0.6676, 0.668, 0.0139], ["C", 0.8311, 0.9998, 0.0128], ["C", 0.6672, 0.1675, 0.0144], ["C", 0.8339, 0.5013, 0.0134], ["C", 0.0006, 0.8358, 0.0144], ["C", 0.9998, 0.336, 0.0132], ["Si", 0.1666, 0.6675, 0.0554], ["Si", 0.3335, 0.0004, 0.055], ["Si", 0.1665, 0.1665, 0.0556], ["Si", 0.3336, 0.5003, 0.0559], ["Si", 0.5002, 0.8336, 0.0553], ["Si", 0.4999, 0.333, 0.0553], ["Si", 0.6669, 0.667, 0.0555], ["Si", 0.8326, 0.9999, 0.055], ["Si", 0.6667, 0.1667, 0.0553], ["Si", 0.8334, 0.4999, 0.0553], ["Si", 0.0003, 0.8339, 0.0556], ["Si", 0.9995, 0.3338, 0.0552], ["C", 0.1667, 0.5, 0.0692], ["C", 0.3333, 0.8333, 0.0692], ["C", 0.1667, 1.0, 0.0692], ["C", 0.3333, 0.3333, 0.0692], ["C", 0.5, 0.6667, 0.0692], ["C", 0.5, 0.1667, 0.0692], ["C", 0.6667, 0.5, 0.0692], ["C", 0.8333, 0.8333, 0.0692], ["C", 0.6667, 1.0, 0.0692], ["C", 0.8333, 0.3333, 0.0692], ["C", 0.0, 0.6667, 0.0692], ["C", 0.0, 0.1667, 0.0692], ["Si", 0.1667, 0.5, 0.1109], ["Si", 0.3333, 0.8333, 0.1109], ["Si", 0.1667, 1.0, 0.1109], ["Si", 0.3333, 0.3333, 0.1109], ["Si", 0.5, 0.6667, 0.1109], ["Si", 0.5, 0.1667, 0.1109], ["Si", 0.6667, 0.5, 0.1109], ["Si", 0.8333, 0.8333, 0.1109], ["Si", 0.6667, 1.0, 0.1109], ["Si", 0.8333, 0.3333, 0.1109], ["Si", 0.0, 0.6667, 0.1109], ["Si", 0.0, 0.1667, 0.1109], ["C", 0.1667, 0.6667, 0.1248], ["C", 0.3333, 0.0, 0.1248], ["C", 0.1667, 0.1667, 0.1248], ["C", 0.3333, 0.5, 0.1248], ["C", 0.5, 0.8333, 0.1248], ["C", 0.5, 0.3333, 0.1248], ["C", 0.6667, 0.6667, 0.1248], ["C", 0.8333, 0.0, 0.1248], ["C", 0.6667, 0.1667, 0.1248], ["C", 0.8333, 0.5, 0.1248], ["C", 0.0, 0.8333, 0.1248], ["C", 0.0, 0.3333, 0.1248], ["Si", 0.1667, 0.6667, 0.1663], ["Si", 0.3333, 0.0, 0.1663], ["Si", 0.1667, 0.1667, 0.1663], ["Si", 0.3333, 0.5, 0.1663], ["Si", 0.5, 0.8333, 0.1663], ["Si", 0.5, 0.3333, 0.1663], ["Si", 0.6667, 0.6667, 0.1663], ["Si", 0.8333, 0.0, 0.1663], ["Si", 0.6667, 0.1667, 0.1663], ["Si", 0.8333, 0.5, 0.1663], ["Si", 0.0, 0.8333, 0.1663], ["Si", 0.0, 0.3333, 0.1663], ["C", 1.0, 0.5, 0.18], ["C", 0.1667, 0.8333, 0.18], ["C", 0.0, 0.0, 0.18], ["C", 0.1667, 0.3333, 0.18], ["C", 0.3333, 0.6667, 0.18], ["C", 0.3333, 0.1667, 0.18], ["C", 0.5, 0.5, 0.18], ["C", 0.6667, 0.8333, 0.18], ["C", 0.5, 1.0, 0.18], ["C", 0.6667, 0.3333, 0.18], ["C", 0.8333, 0.6667, 0.18], ["C", 0.8333, 0.1667, 0.18], ["Si", 1.0, 0.5, 0.2217], ["Si", 0.1667, 0.8333, 0.2217], ["Si", 0.0, 0.0, 0.2217], ["Si", 0.1667, 0.3333, 0.2217], ["Si", 0.3333, 0.6667, 0.2217], ["Si", 0.3333, 0.1667, 0.2217], ["Si", 0.5, 0.5, 0.2217], ["Si", 0.6667, 0.8333, 0.2217], ["Si", 0.5, 1.0, 0.2217], ["Si", 0.6667, 0.3333, 0.2217], ["Si", 0.8333, 0.6667, 0.2217], ["Si", 0.8333, 0.1667, 0.2217], ["C", 0.1667, 0.6667, 0.2356], ["C", 0.3333, 0.0, 0.2356], ["C", 0.1667, 0.1667, 0.2356], ["C", 0.3333, 0.5, 0.2356], ["C", 0.5, 0.8333, 0.2356], ["C", 0.5, 0.3333, 0.2356], ["C", 0.6667, 0.6667, 0.2356], ["C", 0.8333, 0.0, 0.2356], ["C", 0.6667, 0.1667, 0.2356], ["C", 0.8333, 0.5, 0.2356], ["C", 0.0, 0.8333, 0.2356], ["C", 0.0, 0.3333, 0.2356], ["H", 0.1667, 0.6667, 0.2592], ["H", 0.3333, 0.0, 0.2592], ["H", 0.1667, 0.1667, 0.2592], ["H", 0.3333, 0.5, 0.2592], ["H", 0.5, 0.8333, 0.2592], ["H", 0.5, 0.3333, 0.2592], ["H", 0.6667, 0.6667, 0.2592], ["H", 0.8333, 0.0, 0.2592], ["H", 0.6667, 0.1667, 0.2592], ["H", 0.8333, 0.5, 0.2592], ["H", 0.0, 0.8333, 0.2592], ["H", 0.0, 0.3333, 0.2592], ["O", 0.364, 0.7954, 0.6982], ["Ga", 0.6652, 0.1817, 0.6638], ["Ga", 0.8109, 0.3158, 0.8027], ["Nb", 0.2762, 0.584, 0.8852], ["Ga", 0.6289, 0.577, 0.7233], ["O", 0.5056, 0.0114, 0.6385], ["O", 0.9626, 0.4908, 0.7892], ["O", 0.1578, 0.6664, 0.9132], ["O", 0.8532, 0.5579, 0.9128], ["O", 0.6133, 0.6096, 0.8066], ["O", 0.1282, 0.301, 0.6404], ["Ga", 0.4742, 0.2157, 0.7311], ["O", 0.6382, 0.1777, 0.907], ["O", 0.8013, 0.5638, 0.7344], ["Nb", 0.4658, 0.3447, 0.6687], ["Ga", 0.8911, 0.8803, 0.8825], ["Ga", 0.4866, 0.2495, 0.8142], ["O", 0.02, 0.1235, 0.8215], ["O", 0.7322, 0.7507, 0.9108], ["Nb", 0.965, 0.8927, 0.8125], ["O", 0.325, 0.0398, 0.911], ["O", 0.6581, 0.8159, 0.9625], ["O", 0.8225, 0.3291, 0.6874], ["O", 0.4316, 0.7525, 0.9036], ["O", 0.9114, 0.2447, 0.773], ["Ga", 0.1705, 0.6434, 0.7039], ["O", 0.4585, 0.5081, 0.6947], ["O", 0.3286, 0.6602, 0.9646], ["O", 0.2033, 0.1997, 0.9176], ["O", 0.6635, 0.351, 0.7994], ["O", 0.5185, 0.3745, 0.9123], ["Nb", 0.2742, 0.9196, 0.7774], ["O", 0.5035, 0.3872, 0.7437], ["Ga", 0.6759, 0.6758, 0.6614], ["O", 0.2122, 0.4692, 0.8004], ["O", 0.7915, 0.2047, 0.8349], ["O", 0.3228, 0.1748, 0.9637], ["O", 0.1433, 0.9876, 0.7955], ["O", 0.1739, 0.8428, 0.6389], ["O", 0.0095, 0.8622, 0.9175], ["Ga", 0.1765, 0.0269, 0.9366], ["O", 0.9282, 0.0763, 0.884], ["Nb", 0.5385, 0.9543, 0.7264], ["Ga", 0.2883, 0.6579, 0.816], ["Ga", 0.0941, 0.2459, 0.8938], ["O", 0.7314, 0.7716, 0.698], ["O", 0.22, 0.6477, 0.8536], ["O", 0.8273, 0.1707, 0.9631], ["O", 0.9555, 0.1462, 0.686], ["Ga", 0.024, 0.807, 0.6623], ["O", 0.8474, 0.6793, 0.9646], ["O", 0.1774, 0.3433, 0.9656], ["Nb", 0.4807, 0.1916, 0.8941], ["Ga", 0.1907, 0.3063, 0.8232], ["O", 0.687, 0.5815, 0.8636], ["O", 0.6434, 0.8164, 0.6413], ["O", 0.6313, 0.3142, 0.64], ["Ga", 0.2655, 0.4116, 0.707], ["O", 0.3572, 0.3226, 0.8036], ["O", 0.4623, 0.213, 0.8545], ["O", 0.4195, 0.0691, 0.7978], ["O", 0.6122, 0.0043, 0.6855], ["Ga", 0.4684, 0.8463, 0.661], ["Nb", 0.6049, 0.6741, 0.8432], ["Ga", 0.8538, 0.9689, 0.7046], ["Ga", 0.0808, 0.4316, 0.7666], ["O", 0.0217, 0.5254, 0.963], ["O", 0.9911, 0.859, 0.8521], ["O", 0.5119, 0.2233, 0.6902], ["O", 0.5298, 0.6326, 0.7527], ["O", 0.6679, 0.3252, 0.9641], ["O", 0.6748, 0.5098, 0.6836], ["O", 0.819, 0.1855, 0.6395], ["Ga", 0.1082, 0.9644, 0.7287], ["O", 0.9037, 0.7232, 0.7934], ["O", 0.0113, 0.9897, 0.6382], ["O", 0.427, 0.5795, 0.8609], ["O", 0.1465, 0.4664, 0.6897], ["O", 0.5, 0.5021, 0.9649], ["O", 0.3998, 0.8589, 0.7555], ["Ga", 0.8362, 0.8305, 0.9456], ["O", 0.0963, 0.8113, 0.7491], ["O", 0.1865, 0.3573, 0.8616], ["O", 0.7525, 0.8773, 0.8505], ["O", 0.0521, 0.9498, 0.6898], ["Ga", 0.9837, 0.3372, 0.6648], ["O", 0.488, 0.7604, 0.8127], ["Ga", 0.8386, 0.5029, 0.6978], ["O", 0.9942, 0.9942, 0.9637], ["Ga", 0.8709, 0.0647, 0.7649], ["O", 0.0178, 0.6651, 0.6884], ["O", 0.1539, 0.8447, 0.9629], ["O", 0.0011, 0.4877, 0.6399], ["Ga", 0.1034, 0.1372, 0.6652], ["O", 0.7953, 0.9138, 0.7916], ["Ga", 0.9507, 0.6236, 0.7633], ["Ga", 0.3579, 0.351, 0.9404], ["O", 0.9749, 0.0191, 0.7391], ["O", 0.2972, 0.0681, 0.741], ["O", 0.3438, 0.6844, 0.6404], ["Ga", 0.6092, 0.7587, 0.7834], ["O", 0.8429, 0.6955, 0.6404], ["O", 0.5898, 0.1368, 0.7382], ["O", 0.0816, 0.5644, 0.7397], ["O", 0.5144, 0.0066, 0.9638], ["Ga", 0.3964, 0.437, 0.7691], ["Ga", 0.8594, 0.0903, 0.845], ["Ga", 0.167, 0.4873, 0.9446], ["O", 0.7091, 0.9552, 0.7385], ["Ga", 0.6839, 0.551, 0.9029], ["O", 0.2672, 0.2528, 0.6887], ["Ga", 0.668, 0.1684, 0.9465], ["Ga", 0.4857, 0.6982, 0.9379], ["O", 0.5243, 0.51, 0.6388], ["Nb", 0.0201, 0.6803, 0.9325], ["O", 0.0927, 0.4114, 0.9078], ["O", 0.3535, 0.509, 0.9225], ["O", 0.3379, 0.2038, 0.6388], ["O", 0.2288, 0.3935, 0.747], ["O", 0.2084, 0.7576, 0.8]]}, "structure_after_r2scan": {"lattice_angstrom": [[9.228, 5.328, 0.0], [-9.228, 5.328, 0.0], [0.0, 0.0, 45.419]], "sites_fractional": [["Si", 0.0006, 0.4965, 0.6046], ["Si", 0.1685, 0.8331, 0.6031], ["Si", 0.0012, 0.9969, 0.6024], ["Si", 0.1585, 0.3258, 0.6039], ["Si", 0.3321, 0.667, 0.6045], ["Si", 0.3336, 0.1705, 0.6022], ["Si", 0.5017, 0.4997, 0.6023], ["Si", 0.6624, 0.8305, 0.6042], ["Si", 0.4997, 0.0011, 0.6023], ["Si", 0.6613, 0.33, 0.6037], ["Si", 0.8366, 0.6691, 0.6029], ["Si", 0.8302, 0.1679, 0.6033], ["C", 0.1659, 0.665, 0.5898], ["C", 0.3336, 0.0022, 0.5897], ["C", 0.1654, 0.1653, 0.5889], ["C", 0.3306, 0.4968, 0.5915], ["C", 0.4992, 0.833, 0.5895], ["C", 0.5, 0.3345, 0.5885], ["C", 0.6679, 0.6677, 0.5898], ["C", 0.8315, 0.9986, 0.5911], ["C", 0.6651, 0.167, 0.5889], ["C", 0.8319, 0.4987, 0.5912], ["C", 0.0008, 0.8314, 0.5887], ["C", 0.9978, 0.331, 0.589], ["Si", 0.1664, 0.666, 0.5484], ["Si", 0.3333, 0.0004, 0.548], ["Si", 0.1664, 0.1666, 0.5477], ["Si", 0.3322, 0.499, 0.5487], ["Si", 0.4999, 0.8333, 0.5481], ["Si", 0.5001, 0.3335, 0.5475], ["Si", 0.6671, 0.6671, 0.548], ["Si", 0.8326, 0.9997, 0.5485], ["Si", 0.6665, 0.167, 0.5478], ["Si", 0.8331, 0.4996, 0.5486], ["Si", 0.0002, 0.8326, 0.5476], ["Si", 0.9997, 0.333, 0.548], ["C", 0.1667, 0.5, 0.5342], ["C", 0.3333, 0.8333, 0.5342], ["C", 0.1667, 1.0, 0.5342], ["C", 0.3333, 0.3333, 0.5342], ["C", 0.5, 0.6667, 0.5342], ["C", 0.5, 0.1667, 0.5342], ["C", 0.6667, 0.5, 0.5342], ["C", 0.8333, 0.8333, 0.5342], ["C", 0.6667, 1.0, 0.5342], ["C", 0.8333, 0.3333, 0.5342], ["C", 0.0, 0.6667, 0.5342], ["C", 0.0, 0.1667, 0.5342], ["Si", 0.1667, 0.5, 0.4925], ["Si", 0.3333, 0.8333, 0.4925], ["Si", 0.1667, 1.0, 0.4925], ["Si", 0.3333, 0.3333, 0.4925], ["Si", 0.5, 0.6667, 0.4925], ["Si", 0.5, 0.1667, 0.4925], ["Si", 0.6667, 0.5, 0.4925], ["Si", 0.8333, 0.8333, 0.4925], ["Si", 0.6667, 1.0, 0.4925], ["Si", 0.8333, 0.3333, 0.4925], ["Si", 0.0, 0.6667, 0.4925], ["Si", 0.0, 0.1667, 0.4925], ["C", 0.1667, 0.6667, 0.4786], ["C", 0.3333, 0.0, 0.4786], ["C", 0.1667, 0.1667, 0.4786], ["C", 0.3333, 0.5, 0.4786], ["C", 0.5, 0.8333, 0.4786], ["C", 0.5, 0.3333, 0.4786], ["C", 0.6667, 0.6667, 0.4786], ["C", 0.8333, 0.0, 0.4786], ["C", 0.6667, 0.1667, 0.4786], ["C", 0.8333, 0.5, 0.4786], ["C", 0.0, 0.8333, 0.4786], ["C", 0.0, 0.3333, 0.4786], ["Si", 0.1667, 0.6667, 0.437], ["Si", 0.3333, 0.0, 0.437], ["Si", 0.1667, 0.1667, 0.437], ["Si", 0.3333, 0.5, 0.437], ["Si", 0.5, 0.8333, 0.437], ["Si", 0.5, 0.3333, 0.437], ["Si", 0.6667, 0.6667, 0.437], ["Si", 0.8333, 0.0, 0.437], ["Si", 0.6667, 0.1667, 0.437], ["Si", 0.8333, 0.5, 0.437], ["Si", 0.0, 0.8333, 0.437], ["Si", 0.0, 0.3333, 0.437], ["C", 1.0, 0.5, 0.4233], ["C", 0.1667, 0.8333, 0.4233], ["C", 0.0, 0.0, 0.4233], ["C", 0.1667, 0.3333, 0.4233], ["C", 0.3333, 0.6667, 0.4233], ["C", 0.3333, 0.1667, 0.4233], ["C", 0.5, 0.5, 0.4233], ["C", 0.6667, 0.8333, 0.4233], ["C", 0.5, 1.0, 0.4233], ["C", 0.6667, 0.3333, 0.4233], ["C", 0.8333, 0.6667, 0.4233], ["C", 0.8333, 0.1667, 0.4233], ["Si", 1.0, 0.5, 0.3816], ["Si", 0.1667, 0.8333, 0.3816], ["Si", 0.0, 0.0, 0.3816], ["Si", 0.1667, 0.3333, 0.3816], ["Si", 0.3333, 0.6667, 0.3816], ["Si", 0.3333, 0.1667, 0.3816], ["Si", 0.5, 0.5, 0.3816], ["Si", 0.6667, 0.8333, 0.3816], ["Si", 0.5, 1.0, 0.3816], ["Si", 0.6667, 0.3333, 0.3816], ["Si", 0.8333, 0.6667, 0.3816], ["Si", 0.8333, 0.1667, 0.3816], ["C", 0.1667, 0.6667, 0.3677], ["C", 0.3333, 0.0, 0.3677], ["C", 0.1667, 0.1667, 0.3677], ["C", 0.3333, 0.5, 0.3677], ["C", 0.5, 0.8333, 0.3677], ["C", 0.5, 0.3333, 0.3677], ["C", 0.6667, 0.6667, 0.3677], ["C", 0.8333, 0.0, 0.3677], ["C", 0.6667, 0.1667, 0.3677], ["C", 0.8333, 0.5, 0.3677], ["C", 0.0, 0.8333, 0.3677], ["C", 0.0, 0.3333, 0.3677], ["H", 0.1667, 0.6667, 0.3442], ["H", 0.3333, 0.0, 0.3442], ["H", 0.1667, 0.1667, 0.3442], ["H", 0.3333, 0.5, 0.3442], ["H", 0.5, 0.8333, 0.3442], ["H", 0.5, 0.3333, 0.3442], ["H", 0.6667, 0.6667, 0.3442], ["H", 0.8333, 0.0, 0.3442], ["H", 0.6667, 0.1667, 0.3442], ["H", 0.8333, 0.5, 0.3442], ["H", 0.0, 0.8333, 0.3442], ["H", 0.0, 0.3333, 0.3442], ["Si", 0.0019, 0.5027, 0.0001], ["Si", 0.1669, 0.8371, 0.9996], ["Si", 0.9995, 0.0001, 0.0003], ["Si", 0.1685, 0.3335, 0.0015], ["Si", 0.3327, 0.6655, 0.0011], ["Si", 0.3342, 0.1681, 0.0003], ["Si", 0.5015, 0.4998, 0.0007], ["Si", 0.6641, 0.8307, 1.0], ["Si", 0.5025, 0.0013, 0.9991], ["Si", 0.6664, 0.3314, 0.9994], ["Si", 0.8357, 0.6673, 0.0009], ["Si", 0.8326, 0.1677, 0.9987], ["C", 0.1673, 0.6695, 0.0136], ["C", 0.3346, 0.001, 0.013], ["C", 0.166, 0.1656, 0.014], ["C", 0.3347, 0.5005, 0.0149], ["C", 0.4996, 0.8326, 0.0133], ["C", 0.5007, 0.3332, 0.0138], ["C", 0.6683, 0.6672, 0.0138], ["C", 0.8318, 0.9994, 0.0127], ["C", 0.6675, 0.1666, 0.0143], ["C", 0.8342, 0.4999, 0.0132], ["C", 0.0009, 0.8348, 0.0144], ["C", 0.0006, 0.3346, 0.0131], ["Si", 0.1666, 0.6673, 0.0554], ["Si", 0.3336, 0.0002, 0.055], ["Si", 0.1664, 0.1661, 0.0556], ["Si", 0.3337, 0.5001, 0.0558], ["Si", 0.5002, 0.8333, 0.0553], ["Si", 0.5, 0.3329, 0.0553], ["Si", 0.6669, 0.6668, 0.0555], ["Si", 0.8326, 0.9997, 0.055], ["Si", 0.6667, 0.1666, 0.0552], ["Si", 0.8335, 0.4996, 0.0552], ["Si", 0.0003, 0.8337, 0.0556], ["Si", 0.9995, 0.3336, 0.0552], ["C", 0.1667, 0.5, 0.0692], ["C", 0.3333, 0.8333, 0.0692], ["C", 0.1667, 1.0, 0.0692], ["C", 0.3333, 0.3333, 0.0692], ["C", 0.5, 0.6667, 0.0692], ["C", 0.5, 0.1667, 0.0692], ["C", 0.6667, 0.5, 0.0692], ["C", 0.8333, 0.8333, 0.0692], ["C", 0.6667, 1.0, 0.0692], ["C", 0.8333, 0.3333, 0.0692], ["C", 0.0, 0.6667, 0.0692], ["C", 0.0, 0.1667, 0.0692], ["Si", 0.1667, 0.5, 0.1109], ["Si", 0.3333, 0.8333, 0.1109], ["Si", 0.1667, 1.0, 0.1109], ["Si", 0.3333, 0.3333, 0.1109], ["Si", 0.5, 0.6667, 0.1109], ["Si", 0.5, 0.1667, 0.1109], ["Si", 0.6667, 0.5, 0.1109], ["Si", 0.8333, 0.8333, 0.1109], ["Si", 0.6667, 1.0, 0.1109], ["Si", 0.8333, 0.3333, 0.1109], ["Si", 0.0, 0.6667, 0.1109], ["Si", 0.0, 0.1667, 0.1109], ["C", 0.1667, 0.6667, 0.1248], ["C", 0.3333, 0.0, 0.1248], ["C", 0.1667, 0.1667, 0.1248], ["C", 0.3333, 0.5, 0.1248], ["C", 0.5, 0.8333, 0.1248], ["C", 0.5, 0.3333, 0.1248], ["C", 0.6667, 0.6667, 0.1248], ["C", 0.8333, 0.0, 0.1248], ["C", 0.6667, 0.1667, 0.1248], ["C", 0.8333, 0.5, 0.1248], ["C", 0.0, 0.8333, 0.1248], ["C", 0.0, 0.3333, 0.1248], ["Si", 0.1667, 0.6667, 0.1663], ["Si", 0.3333, 0.0, 0.1663], ["Si", 0.1667, 0.1667, 0.1663], ["Si", 0.3333, 0.5, 0.1663], ["Si", 0.5, 0.8333, 0.1663], ["Si", 0.5, 0.3333, 0.1663], ["Si", 0.6667, 0.6667, 0.1663], ["Si", 0.8333, 0.0, 0.1663], ["Si", 0.6667, 0.1667, 0.1663], ["Si", 0.8333, 0.5, 0.1663], ["Si", 0.0, 0.8333, 0.1663], ["Si", 0.0, 0.3333, 0.1663], ["C", 1.0, 0.5, 0.18], ["C", 0.1667, 0.8333, 0.18], ["C", 0.0, 0.0, 0.18], ["C", 0.1667, 0.3333, 0.18], ["C", 0.3333, 0.6667, 0.18], ["C", 0.3333, 0.1667, 0.18], ["C", 0.5, 0.5, 0.18], ["C", 0.6667, 0.8333, 0.18], ["C", 0.5, 1.0, 0.18], ["C", 0.6667, 0.3333, 0.18], ["C", 0.8333, 0.6667, 0.18], ["C", 0.8333, 0.1667, 0.18], ["Si", 1.0, 0.5, 0.2217], ["Si", 0.1667, 0.8333, 0.2217], ["Si", 0.0, 0.0, 0.2217], ["Si", 0.1667, 0.3333, 0.2217], ["Si", 0.3333, 0.6667, 0.2217], ["Si", 0.3333, 0.1667, 0.2217], ["Si", 0.5, 0.5, 0.2217], ["Si", 0.6667, 0.8333, 0.2217], ["Si", 0.5, 1.0, 0.2217], ["Si", 0.6667, 0.3333, 0.2217], ["Si", 0.8333, 0.6667, 0.2217], ["Si", 0.8333, 0.1667, 0.2217], ["C", 0.1667, 0.6667, 0.2356], ["C", 0.3333, 0.0, 0.2356], ["C", 0.1667, 0.1667, 0.2356], ["C", 0.3333, 0.5, 0.2356], ["C", 0.5, 0.8333, 0.2356], ["C", 0.5, 0.3333, 0.2356], ["C", 0.6667, 0.6667, 0.2356], ["C", 0.8333, 0.0, 0.2356], ["C", 0.6667, 0.1667, 0.2356], ["C", 0.8333, 0.5, 0.2356], ["C", 0.0, 0.8333, 0.2356], ["C", 0.0, 0.3333, 0.2356], ["H", 0.1667, 0.6667, 0.2592], ["H", 0.3333, 0.0, 0.2592], ["H", 0.1667, 0.1667, 0.2592], ["H", 0.3333, 0.5, 0.2592], ["H", 0.5, 0.8333, 0.2592], ["H", 0.5, 0.3333, 0.2592], ["H", 0.6667, 0.6667, 0.2592], ["H", 0.8333, 0.0, 0.2592], ["H", 0.6667, 0.1667, 0.2592], ["H", 0.8333, 0.5, 0.2592], ["H", 0.0, 0.8333, 0.2592], ["H", 0.0, 0.3333, 0.2592], ["O", 0.3716, 0.7809, 0.6979], ["Ga", 0.6653, 0.1721, 0.6636], ["Ga", 0.8147, 0.2945, 0.8016], ["Nb", 0.2852, 0.5845, 0.8861], ["Ga", 0.6323, 0.5586, 0.723], ["O", 0.5081, 0.0049, 0.6386], ["O", 0.9658, 0.4704, 0.7888], ["O", 0.1619, 0.6645, 0.913], ["O", 0.8597, 0.554, 0.9133], ["O", 0.6196, 0.5881, 0.8083], ["O", 0.127, 0.2944, 0.6398], ["Ga", 0.4793, 0.1951, 0.7303], ["O", 0.6404, 0.1742, 0.9071], ["O", 0.8069, 0.551, 0.7346], ["Nb", 0.47, 0.3342, 0.6684], ["Ga", 0.9039, 0.8724, 0.8829], ["Ga", 0.4905, 0.2289, 0.8138], ["O", 0.0259, 0.1056, 0.8206], ["O", 0.7393, 0.7448, 0.9105], ["Nb", 0.9749, 0.8745, 0.813], ["O", 0.3263, 0.0328, 0.9112], ["O", 0.6607, 0.8147, 0.9624], ["O", 0.8252, 0.3186, 0.687], ["O", 0.4384, 0.751, 0.9045], ["O", 0.9175, 0.226, 0.7725], ["Ga", 0.1776, 0.6302, 0.7039], ["O", 0.4586, 0.4881, 0.6951], ["O", 0.3273, 0.6553, 0.9645], ["O", 0.2076, 0.1957, 0.9176], ["O", 0.666, 0.3269, 0.7981], ["O", 0.5194, 0.3677, 0.9125], ["Nb", 0.2804, 0.899, 0.7764], ["O", 0.5065, 0.3657, 0.7429], ["Ga", 0.6786, 0.6683, 0.661], ["O", 0.2198, 0.452, 0.8], ["O", 0.7937, 0.181, 0.8334], ["O", 0.3255, 0.1726, 0.9639], ["O", 0.1497, 0.9686, 0.795], ["O", 0.1752, 0.839, 0.6387], ["O", 0.0153, 0.8589, 0.9177], ["Ga", 0.181, 0.0242, 0.9373], ["O", 0.9363, 0.0669, 0.8836], ["Nb", 0.5479, 0.9376, 0.7258], ["Ga", 0.2993, 0.641, 0.8155], ["Ga", 0.0994, 0.2407, 0.8934], ["O", 0.7301, 0.7586, 0.6977], ["O", 0.233, 0.6399, 0.8529], ["O", 0.8285, 0.1706, 0.9629], ["O", 0.9585, 0.134, 0.6858], ["Ga", 0.0248, 0.7907, 0.6623], ["O", 0.8486, 0.6769, 0.9645], ["O", 0.1784, 0.3386, 0.9655], ["Nb", 0.4814, 0.1844, 0.8942], ["Ga", 0.1964, 0.2886, 0.8228], ["O", 0.6921, 0.5653, 0.8649], ["O", 0.6423, 0.808, 0.6411], ["O", 0.6311, 0.3073, 0.6398], ["Ga", 0.2637, 0.3926, 0.7067], ["O", 0.3608, 0.3013, 0.8029], ["O", 0.4649, 0.1978, 0.8543], ["O", 0.423, 0.0488, 0.7972], ["O", 0.6167, 0.9941, 0.6852], ["Ga", 0.4741, 0.8378, 0.6603], ["Nb", 0.6119, 0.6583, 0.8444], ["Ga", 0.8657, 0.9548, 0.704], ["Ga", 0.0865, 0.4146, 0.7666], ["O", 0.0234, 0.5219, 0.963], ["O", 0.0043, 0.8481, 0.8529], ["O", 0.5141, 0.2073, 0.6891], ["O", 0.5371, 0.6112, 0.7533], ["O", 0.6669, 0.3232, 0.9639], ["O", 0.6802, 0.4995, 0.6836], ["O", 0.8204, 0.1805, 0.6393], ["Ga", 0.1119, 0.9456, 0.7284], ["O", 0.9121, 0.7023, 0.7949], ["O", 0.0138, 0.9848, 0.6378], ["O", 0.4352, 0.5729, 0.8627], ["O", 0.1505, 0.4535, 0.689], ["O", 0.5018, 0.5021, 0.9648], ["O", 0.4044, 0.8408, 0.7542], ["Ga", 0.8382, 0.8281, 0.9458], ["O", 0.0992, 0.793, 0.7491], ["O", 0.191, 0.3432, 0.8606], ["O", 0.7645, 0.8615, 0.8499], ["O", 0.0445, 0.9282, 0.6902], ["Ga", 0.9856, 0.3303, 0.6637], ["O", 0.4982, 0.7426, 0.8125], ["Ga", 0.8444, 0.492, 0.698], ["O", 0.9954, 0.9922, 0.9635], ["Ga", 0.8778, 0.0456, 0.7651], ["O", 0.0244, 0.6523, 0.6884], ["O", 0.157, 0.8433, 0.963], ["O", 0.0022, 0.4828, 0.6397], ["Ga", 0.1056, 0.1317, 0.6639], ["O", 0.8058, 0.8908, 0.7908], ["Ga", 0.9559, 0.6059, 0.7637], ["Ga", 0.3614, 0.3472, 0.9407], ["O", 0.9854, 0.0079, 0.7389], ["O", 0.3028, 0.0442, 0.7394], ["O", 0.3431, 0.679, 0.64], ["Ga", 0.6199, 0.7349, 0.7841], ["O", 0.8448, 0.6898, 0.6402], ["O", 0.5965, 0.1194, 0.7376], ["O", 0.0866, 0.5467, 0.7395], ["O", 0.5143, 0.004, 0.9637], ["Ga", 0.4001, 0.4145, 0.7684], ["Ga", 0.8666, 0.0729, 0.8445], ["Ga", 0.1657, 0.48, 0.9449], ["O", 0.7177, 0.9393, 0.7385], ["Ga", 0.6879, 0.5434, 0.9045], ["O", 0.2672, 0.2366, 0.6881], ["Ga", 0.6678, 0.1659, 0.9469], ["Ga", 0.4867, 0.6922, 0.9393], ["O", 0.5272, 0.5029, 0.6389], ["Nb", 0.0253, 0.677, 0.9331], ["O", 0.1005, 0.4088, 0.9072], ["O", 0.3576, 0.5054, 0.9225], ["O", 0.3396, 0.2006, 0.6383], ["O", 0.2331, 0.3757, 0.7467], ["O", 0.2167, 0.7347, 0.7981]]}, "definitions": "The barrier for holes is the channel's valence edge less the insulator's, and that for electrons is the insulator's conduction edge less the channel's. By our own rule, the glass's valence edge passes over one filled level for every 20 anions, which in oxides usually puts it 0.2 to 0.7 eV under the highest, and with nitrogen can put it further. Its conduction edge passes over up to as many empty levels that are spread over fewer than ten atoms.", "run_times": ["r²SCAN and HSE06 on the channel's crystal (8 atoms): 8 s on 16 vCPUs (Intel Xeon).", "melt, quench and vibrations of the glass with PET-MAD, 6 runs (119 atoms): 2,538 to 2,994 s each on 4 vCPUs (AMD EPYC).", "r²SCAN relaxation of the glass in the DFT code, 6 runs (119 atoms): 226 to 784 s each on 16 vCPUs (AMD EPYC).", "levels of the glass in the DFT code, once with HSE06 and twice with dielectric-dependent PBE0, 6 runs (119 atoms): 378 to 863 s each on 16 vCPUs (AMD EPYC, Intel Xeon).", "melt and quench of the insulator on the channel with PET-MAD, 10 runs (288 atoms): 868 to 2,903 s each on 16 vCPUs (AMD EPYC, Intel Xeon).", "r²SCAN relaxation of the stack in the DFT code, 10 runs (384 atoms): 240 to 805 s each on 16 vCPUs (AMD EPYC, Intel Xeon)."]}